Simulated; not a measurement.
{"formula": "K2BiScTe4", "space_group": "P2/m", "property": "lattice thermal conductivity", "of": {"temperature_K": 300}, "method": {"name": "the phonons' Boltzmann equation with three-phonon, four-phonon and isotope scattering, and wave-like tunnelling between branches, on forces from r²SCAN+rVV10", "program": "The DFT code, phono3py 4.13 and FourPhonon 1.3, with our own scripts for the force constants", "known_error": "In our test of r²SCAN near 300 K on 44 crystals that are bonded in three dimensions, it lay typically 13% above single crystals' measured values and 50% above polycrystals', and one in ten was off by a factor of 2."}, "notes": ["The crystal is taken as perfectly ordered, and any mixing of its elements on one kind of site, as in a solid solution, would usually lower the conductivity, and greatly if their masses differ widely.", "The conductivity is a mean over directions, for the perfect lattice as it is at 0 K, whether or not that survives to this temperature.", "The force constants were fitted to the forces in 178 randomly displaced supercells, with Born charges found by perturbation theory with r²SCAN.", "The strongest bonds set the cubic forces' share, which says little of a loosely held atom.", "The carriers' medians are weighted by the heat that each mode carries, and that of the free path needn't be the product of the other two. These medians follow whichever modes still carry the heat, so more scattering can raise them.", "Branches are counted from the lowest at each wavevector.", "The phonons' mesh has 1,377 wavevectors, and a listed mode's share of the heat is that of all its equivalent wavevectors together. The modes nearest Γ also stand for the longer waves that the mesh misses, so their shares, and those of the lowest frequencies, depend on the mesh.", "Tunnelling between branches is in the conductivity, and is left out of the shares of the heat and of the medians.", "An element's sites are numbered in the order in which the structure lists them.", "Wavevectors q are in the reciprocal axes of the conventional cell.", "The vibrations are calculated without spin–orbit coupling, which can shift them with such heavy atoms.", "The remaining notes are on the crystal's structure and ground state.", "Without spin–orbit coupling, the gap in r²SCAN+rVV10 of a compound of Pb, Bi or Po can be far wider than the real one, as it is in PbTe and Bi₂Te₃.", "With spin–orbit coupling a gap in r²SCAN+rVV10 is usually too narrow, so it needn't be nearer the real one than the gap without."], "structure": {"cell": {"a": 7.704, "b": 4.4, "c": 8.467, "beta": 107.2}, "sites": [["K", "1a", 0, 0, 0], ["K", "1e", 0.5, 0.5, 0], ["Bi", "1f", 0, 0.5, 0.5], ["Sc", "1g", 0.5, 0, 0.5], ["Te", "2m", 0.252, 0, 0.7097], ["Te", "2n", 0.2792, 0.5, 0.2975]], "relaxed_in": "r²SCAN+rVV10", "starting_structure": "a calculated one from the Alexandria database"}, "values": {"conductivity_W_per_m_K": 1.9, "conductivity_by_axis_W_per_m_K": {"a": 2.0, "b": 2.3, "c": 1.4}, "principal_conductivities_W_per_m_K": [1.3, 2.0, 2.3], "isotopically_pure_conductivity_W_per_m_K": 1.9, "conductivity_in_100_nm_grains_W_per_m_K": 1.5, "conductivity_by_axis_within_one_100_nm_grain_W_per_m_K": {"a": 1.5, "b": 1.9, "c": 1.1}, "frequency_below_which_heat_is_carried_in_100_nm_grains_cm-1": {"50%": 46, "90%": 105}, "percent_of_heat_by_the_lowest_three_branches_in_100_nm_grains": 57, "lattice_thermal_diffusivity_mm2_per_s": 1.6, "isochoric_heat_capacity_MJ_per_m3_K": 1.18, "heat_carriers": {"median_free_path_nm": 16, "median_speed_km_per_s": 1.4, "median_lifetime_ps": 11, "percent_of_heat_capacity_that_carries_half_the_heat": 3.5}, "frequency_below_which_heat_is_carried_cm-1": {"50%": 40, "90%": 101}, "percent_of_heat_by_frequency_cm-1": {"0 to 20": 19, "20 to 40": 31, "40 to 60": 23, "60 to 80": 8, "80 to 100": 8, "100 to 120": 5, "120 to 140": 1, "over 140": 4}, "percent_of_heat_by_branch": {"1": 23, "2": 20, "3": 21, "4": 6, "5": 7, "6": 3, "7 to 24": 20}, "modes_that_carry_the_most_heat": [{"branch": 3, "at": "q = (1/9, 0, 0)", "equivalent_wavevectors": 2, "frequency_cm-1": 17, "speed_km_per_s": 3.4, "lifetime_ps": 78, "percent_of_heat": 2.2}, {"branch": 1, "at": "q = (1/9, 0, −1/9)", "equivalent_wavevectors": 2, "frequency_cm-1": 9, "speed_km_per_s": 1.7, "lifetime_ps": 290, "percent_of_heat": 1.9}, {"branch": 3, "at": "q = (0, 0, 1/9)", "equivalent_wavevectors": 2, "frequency_cm-1": 14, "speed_km_per_s": 3.0, "lifetime_ps": 84, "percent_of_heat": 1.6}, {"branch": 1, "at": "q = (0, 1/17, 1/9)", "equivalent_wavevectors": 4, "frequency_cm-1": 11, "speed_km_per_s": 1.9, "lifetime_ps": 110, "percent_of_heat": 1.4}, {"branch": 3, "at": "q = (0, 1/17, 0)", "equivalent_wavevectors": 2, "frequency_cm-1": 16, "speed_km_per_s": 3.5, "lifetime_ps": 37, "percent_of_heat": 1.0}, {"branch": 2, "at": "q = (1/9, 0, −1/9)", "equivalent_wavevectors": 2, "frequency_cm-1": 10, "speed_km_per_s": 1.6, "lifetime_ps": 130, "percent_of_heat": 0.9}, {"branch": 3, "at": "q = (1/9, 1/17, −1/9)", "equivalent_wavevectors": 4, "frequency_cm-1": 24, "speed_km_per_s": 3.3, "lifetime_ps": 20, "percent_of_heat": 0.8}, {"branch": 1, "at": "q = (1/9, 0, 1/9)", "equivalent_wavevectors": 2, "frequency_cm-1": 13, "speed_km_per_s": 1.8, "lifetime_ps": 150, "percent_of_heat": 0.8}], "heat_capacity_weighted_anharmonic_linewidth_percent_of_frequency": 2.3, "cubic_forces_at_classical_thermal_displacements_percent_of_harmonic": 23, "four_phonon_percent_of_heat_carrying_phonons_scattering": 10, "tunnelling_percent_of_conductivity": 7}, "ground_state": {"method": "r²SCAN+rVV10", "program": "dft", "energy_above_hull_meV_per_atom": 8, "magnetic_order": "none"}, "notes_on_the_results": {"notes": ["The direction of the lowest principal value lies 3° from the normal to a and b.", "The conductivity would be 11% higher without four-phonon scattering, and unchanged in the relaxation-time approximation.", "Our own correction for the longest sound waves, which phono3py's mesh samples poorly, gives 7% of the conductivity.", "The grains' walls are taken to scatter every phonon. The conductivity in grains includes 0.14 W/(m K) of tunnelling, which was calculated again with the walls' scattering added to the modes' widths. The values by axis within one grain include tunnelling.", "Tunnelling isn't calculated again for the mean values without four-phonon scattering and with one isotope of each element, but is held at 0.14 W/(m K).", "By the fitted force constants, the lowest optical mode at Γ is 42 cm⁻¹, moving the atoms mostly along b, with 51% of its kinetic energy on Te (42% on Te2) and 32% on Bi; and the lowest mode of the waves that double the cell, at q = (1/2, 0, 1/2), is 29 cm⁻¹, with 51% of its kinetic energy on Te (41% on Te1) and 41% on Bi. Under 40 cm⁻¹ the fit can be off by tens of cm⁻¹, and can hide a weak instability. A mode can be low because its atoms are heavy, so these shares needn't show which atom is held most loosely.", "A separate calculation of its harmonic spectrum, by frozen waves, found no imaginary mode at its own wavevectors."]}, "run_times": {"this_property": ["Drawing of randomly displaced supercells: 1 s on 4 vCPUs (Intel Xeon).", "r²SCAN+rVV10 single point, 132 runs: from 8 s (40 atoms, 4 k-points) to 43 s (40 atoms, 2×2×2 k-mesh) on 16 vCPUs, summing to 42 min.", "r²SCAN+rVV10 single point, 50 runs: from 29 s (32 atoms, 4 k-points) to 44 s (24 atoms, 2×2×2 k-mesh) on 4 vCPUs (Intel Xeon), summing to 29 min.", "r²SCAN DFPT permittivity and Born charges with their ground state (8 atoms, 54 k-points, 432-point k-mesh for the density and further k-points of its own for the field's response): 3.3 min on 16 vCPUs (Intel Xeon).", "phono3py and FourPhonon, phonon Boltzmann transport with three-phonon scattering and randomly sampled four-phonon processes, after a fit of force constants to given forces (8 atoms, 1,377 three-phonon q-points): 6.6 min on 16 vCPUs (Intel Xeon).", "Together these used 16 vCPU-hours."]}}